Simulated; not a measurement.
{"material": "amorphous Si₃₇B₃₄Y₂₉ oxide", "nominal_atomic_percent": {"B": 12.66, "O": 62.76, "Si": 13.78, "Y": 10.8}, "how_its_cells_were_made": "The learned potential PET-MAD-S 1.6 cooled 6 melts of about 102 atoms (starting temperature 3900 to 4500 K) at 110 to 120 K/ps, with its pressure corrected to DFT's, to 45% of their starting temperature, and then to 300 K in a few ps. VASP, in r²SCAN+rVV10 without spin, then relaxed each glass's atoms and volume at 0 K. Springs kept the hot anions from pairing. So fast a quench leaves more disorder than a real glass has, and the composition may really crystallise or unmix.", "cell": "Number 4 of 6. One cell's values scatter about the glass's.", "atoms_in_the_cell": {"B": 13, "O": 64, "Si": 14, "Y": 11}, "structure": {"method": "A learned potential's quench, last relaxed in r²SCAN+rVV10 by our DFT code.", "cubic_cell_side_angstrom": 11.029, "positions_angstrom": {"B": [[4.31, 2.43, 0.95], [10.18, 5.92, 5.99], [7.56, 10.15, 9.96], [6.52, 7.84, 6.3], [8.87, 7.86, 5.12], [3.2, 2.89, 8.32], [5.47, 7.32, 4.17], [0.16, 0.4, 8.72], [1.52, 8.27, 5.26], [3.49, 8.64, 10.64], [6.97, 6.9, 8.4], [9.47, 3.47, 5.82], [7.33, 3.75, 3.15]], "O": [[1.88, 7.02, 5.53], [3.72, 1.83, 8.97], [4.57, 3.49, 0.07], [10.39, 4.98, 2.37], [7.75, 5.89, 7.9], [10.72, 9.11, 0.92], [8.11, 0.36, 6.31], [0.64, 3.34, 0.69], [10.56, 6.31, 7.16], [10.38, 4.51, 5.61], [7.83, 10.04, 8.61], [6.19, 7.67, 7.62], [2.63, 7.74, 10.09], [0.24, 2.45, 3.05], [3.4, 0.0, 6.49], [2.84, 5.39, 0.32], [1.67, 4.41, 3.29], [1.04, 0.78, 5.75], [1.21, 9.28, 6.21], [9.58, 6.68, 5.0], [7.02, 7.17, 9.76], [6.57, 3.62, 8.52], [1.43, 8.64, 3.93], [8.19, 3.65, 6.33], [0.5, 6.18, 10.58], [7.84, 7.96, 6.01], [9.12, 4.91, 0.02], [9.35, 4.05, 8.55], [6.4, 10.67, 10.41], [4.86, 5.79, 9.79], [7.75, 4.73, 2.31], [8.03, 2.48, 3.01], [1.93, 7.45, 1.53], [1.5, 10.9, 8.25], [5.55, 0.95, 3.56], [4.56, 1.21, 0.42], [5.49, 7.88, 5.43], [4.37, 7.31, 3.41], [8.26, 1.5, 8.9], [6.78, 8.67, 1.98], [7.42, 2.33, 0.37], [3.28, 1.9, 4.64], [1.2, 0.67, 1.26], [7.56, 0.12, 2.03], [10.52, 10.97, 3.11], [3.05, 4.1, 8.95], [8.6, 6.95, 1.79], [5.33, 1.8, 6.5], [10.17, 0.1, 7.71], [4.83, 8.3, 10.85], [3.1, 9.85, 0.1], [9.65, 1.47, 1.18], [8.58, 9.82, 10.86], [9.23, 8.97, 4.4], [3.43, 10.9, 2.71], [6.44, 3.8, 4.11], [10.05, 8.31, 9.33], [9.92, 2.26, 5.41], [10.98, 10.72, 9.99], [6.66, 6.78, 3.71], [3.85, 2.56, 2.22], [0.41, 1.76, 9.14], [2.84, 2.72, 6.96], [6.05, 6.33, 1.04]], "Si": [[8.05, 1.59, 1.63], [8.53, 0.29, 7.89], [4.01, 1.27, 3.27], [10.16, 9.39, 10.44], [9.05, 5.35, 1.54], [3.81, 1.56, 6.2], [1.82, 10.71, 6.67], [1.87, 6.7, 0.09], [7.89, 4.23, 7.89], [6.96, 7.07, 2.15], [5.67, 6.9, 10.62], [3.8, 4.68, 10.29], [10.96, 1.14, 2.11], [0.58, 3.89, 2.18]], "Y": [[1.65, 9.62, 2.04], [2.2, 0.77, 10.3], [8.93, 9.38, 2.19], [6.08, 1.87, 9.69], [1.09, 2.93, 5.12], [6.89, 1.89, 5.07], [9.82, 2.82, 10.26], [5.45, 10.36, 1.42], [9.95, 6.22, 9.21], [2.41, 6.53, 3.49], [10.09, 10.89, 5.35]]}}, "density": {"method": "The volume that VASP's r²SCAN+rVV10 gave after the learned potential's quench.", "known_error": "It was 4% from the measured density (root mean square) in 45 oxide glasses and dense films.", "g_per_cm3": 3.14}, "thermal_conductivity": {"method": "Calculated by the harmonic theory of Allen and Feldman, in r²SCAN+rVV10 without spin, by our plane-wave PAW DFT code. That relaxed the cell's atoms again at its volume, to 0.003 eV/Å, and found its force constants by perturbation theory, at 500 eV and Γ. They were interpolated to 4×4×4 wavevectors, with the long-ranged forces of the Born charges. A mode's diffusivity sums its couplings to the others by the heat flux, and we gave that sum's delta function a Gaussian's standard deviation of 1.4 meV, which is four spacings of the lower half of the modes. The modes have Bose–Einstein statistics, and the structure is frozen at every temperature. Anharmonicity, the long free paths of sound waves, any electrons' heat and a film's interfaces are left out.", "known_error": "It usually reads low, and it failed its check on films. For about 55 bulk oxide glasses at room temperature, it gave a median 0.8 of the measured value, and 0.65 to 1.1 for eight in ten. About a quarter of those were measured as diffusivities, which we multiplied by our own heat capacities. For 19 oxide and nitride films the median was 0.8 too, but that range was 0.5 to 1.6, and it predicted the changes between one laboratory's films no better than assuming none. In–Zn and In–Ga–Zn oxides read 0.45 to 0.75, and no oxide of Hf or Zr could be checked. Other temperatures are nearly unchecked, and the cold values can be much lower still, as Si₃N₄'s was at 100 K.", "at_300_k_w_per_m_k": 0.601, "along_x_y_and_z_at_300_k_w_per_m_k": [0.539, 0.59, 0.673], "by_temperature_w_per_m_k": {"100 K": 0.347, "150 K": 0.451, "200 K": 0.519, "250 K": 0.566, "300 K": 0.601, "400 K": 0.649, "500 K": 0.68, "600 K": 0.701}}, "dielectric_response": {"method": "Perturbation theory in r²SCAN+rVV10 by our DFT code, on a shifted 2×2×2 mesh, with the ions' part from the harmonic modes at Γ. One soft mode can dominate that part in a cell.", "known_error": "These weren't themselves checked against measurements. In 356 oxide cells both constants were a median 2% above those of a method in VASP, whose static constant erred by about 25% against measured oxides. That one was 1.6 to 1.8 times too high for five of nine films with much La or Zr, and only 0.4 to 0.6 of the four highest measured constants, those of Nb₂O₅, SrTa₂O₆, LaLuO₃ and a bismuth borate.", "electronic_dielectric_constant": 2.68, "static_dielectric_constant": 7.75, "mean_born_charges_e": {"B": 2.23, "O": -1.77, "Si": 3.2, "Y": 3.62}}, "run_times": ["r²SCAN+rVV10 relaxation, perturbation theory with a field and Allen–Feldman sums in our DFT code (102 atoms): 402 s on 16 vCPUs (AMD EPYC)."]}